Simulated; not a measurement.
{"formula": "KNa2AuO2", "space_group": "Pnnm", "property": "dielectric response", "method": {"name": "r²SCAN perturbation theory, at 0 K", "program": "dft", "known_error": "In our tests against measurements, in r²SCAN, electronic permittivities under 5, in transition metals' compounds, were typically 10% off (4 crystals), and static ones under 20 were 4% off (85, mostly measured at room temperature)."}, "notes": ["The indices and the reflectance, at normal incidence, hold well below the gap and above the vibrations, and the polarisability is by Clausius and Mossotti's relation. A single permittivity is a mean over directions, and the single index and the reflectance follow from the mean electronic permittivity. The principal indices are listed lowest first, and the birefringence is their spread.", "Tensors have x along a and y in the plane of a and b, and a Born tensor is that of the atom at its site's listed position, with a row for each direction of the field.", "The listed frequencies are harmonic, at Γ and transverse, with each degenerate set given once. Stability away from Γ wasn't calculated.", "The values leave out spin–orbit coupling.", "The remaining notes are on the crystal's structure and ground state.", "In our tests on compounds of Rh, Ir, Pd, Pt or Au with oxygen or a halogen, the gap in r²SCAN was typically 30 to 50% narrower than HSE06's, which may itself be too wide.", "With spin–orbit coupling a gap in r²SCAN is usually too narrow, so it needn't be nearer the real one than the gap without."], "structure": {"cell": {"a": 5.476, "b": 10.006, "c": 3.914}, "sites": [["K", "2a", 0, 0, 0], ["Na", "4g", 0.4104, 0.2304, 0], ["Au", "2c", 0, 0.5, 0], ["O", "4g", 0.249, 0.6477, 0]], "relaxed_in": "r²SCAN", "starting_structure": "a measured one from the Crystallography Open Database"}, "values": {"static_permittivity": 8.65, "electronic_permittivity": 3.38, "ionic_permittivity": 5.28, "refractive_index": 1.84, "principal_refractive_indices": [1.808, 1.83, 1.875], "birefringence": 0.067, "reflectance_below_the_gap": 0.087, "electronic_polarisability_Å3_per_formula_unit": 11.3, "static_permittivity_tensor": [[8.58, 0, 0], [0, 11.8, 0], [0, 0, 5.56]], "electronic_permittivity_tensor": [[3.35, 0, 0], [0, 3.51, 0], [0, 0, 3.27]], "born_charges_e": [{"site": "K", "mean": 1.16, "tensor": [[1.38, 0.28, 0], [0, 0.89, 0], [0, 0, 1.22]]}, {"site": "Na", "mean": 1.06, "tensor": [[0.96, -0.02, 0], [0.05, 1.23, 0], [0, 0, 0.99]]}, {"site": "Au", "mean": 0.06, "tensor": [[0.46, 1.57, 0], [1.69, 0.74, 0], [0, 0, -1.01]]}, {"site": "O", "mean": -1.67, "tensor": [[-1.88, -0.69, 0], [-0.89, -2.04, 0], [0, 0, -1.09]]}], "infrared_active_frequencies_cm-1": [54, 57, 80, 107, 120, 138, 140, 148, 158, 163, 198, 253, 296, 297, 347, 546, 587], "permittivity_that_each_adds": [1.43, 0.71, 0.0, 0.54, 0.46, 0.03, 0.16, 0.38, 0.01, 0.25, 0.09, 0.02, 0.22, 0.2, 0.3, 0.28, 0.18], "other_optical_frequencies_cm-1": [62, 102, 103, 119, 154, 165, 173, 182, 220, 273, 318, 319, 319, 348, 594, 612], "highest_polar_longitudinal_frequency_cm-1": 637}, "ground_state": {"method": "r²SCAN", "program": "dft", "energy_above_hull_meV_per_atom": 0, "magnetic_order": "none"}, "notes_on_the_results": {"notes": ["Of the 5.28 that the ions add to the mean permittivity, 1.43 comes from the vibration at 54 cm⁻¹ (kinetic energy 60% Au and 34% K), 0.71 from that at 57 cm⁻¹ (63% Au and 33% Na) and 0.54 from that at 107 cm⁻¹ (51% K and 44% Au). The polar vibrations' mean frequency, weighted by what each adds and taken over inverse squares, is 79 cm⁻¹.", "The lowest optical vibration's kinetic energy is 60% Au and 34% K, and the highest one's 98% O.", "The structure's symmetry forbids piezoelectricity."]}, "run_times": {"this_property": ["r²SCAN DFPT Γ-point phonons, permittivity and Born charges with their ground state (12 atoms, 105 k-points, further k-points of its own for the field's response): 33 s on 16 vCPUs (AMD EPYC)."]}}